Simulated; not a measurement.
{"formula": "CsNa2MnO4", "space_group": "I-42m", "property": "band gap", "method": {"name": "HSE06, without phonons or spin–orbit coupling", "program": "dft", "known_error": "In our tests on 44 magnetic insulators of 3d metals, HSE06 missed the measured gap, mostly an edge of absorption, by 0.7 eV on average, and was usually too wide."}, "notes": ["Whether the gap is direct is judged in the zone of the magnetic cell, which is twice as large as the crystal's primitive cell and folds its bands.", "Excitations within a partly filled d shell can absorb light far below this gap.", "The remaining notes are on the crystal's structure and ground state.", "r²SCAN+U can choose the wrong magnetic order, or give one to a crystal that really has none."], "values": {"band_gap_eV": 3.66, "gap_type": "indirect", "least_direct_gap_eV": 3.72, "sizes_of_the_largest_moments_within_atomic_spheres_μB": {"Mn": 1.6}}, "structure": {"cell": {"a": 5.861, "c": 7.684}, "sites": [["Cs", "2a", 0, 0, 0], ["Na", "4d", 0, 0.5, 0.25], ["Mn", "2b", 0, 0, 0.5], ["O", "8i", 0.1662, 0.1662, 0.3708]], "relaxed_in": "r²SCAN+U (U = 1.7 eV on Mn)", "starting_structure": "a calculated one, made by putting other elements into a structure from the Materials Project or the Crystallography Open Database and relaxing it with the learned potential PET-OMat"}, "ground_state": {"method": "r²SCAN+U", "program": "dft", "energy_above_hull_meV_per_atom": 30, "band_gap_eV": 2.25, "magnetic_order": "antiferromagnetic"}, "run_times": {"this_property": ["HSE06 single point with band energies (16 atoms, 32 k-points, bands at 1 k-point, spin-polarised): 28 s on 16 vCPUs (AMD EPYC)."]}}